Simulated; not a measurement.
{"formula": "Mn6FePt", "space_group": "P4/mmm", "property": "optical response and colour of a metal", "method": {"name": "r²SCAN", "program": "dft", "known_error": "In our tests on 21 metals, its reflectance near 633 nm missed the measured one by 4 percentage points in the median, but by 19 to 28 in copper, TiN and AuAl₂, and in an earlier test by 38 in VN."}, "notes": ["The spectrum is that of independent particles, without local fields or spin–orbit coupling. The free electrons' damping isn't calculated, but taken as 0.1 eV. The transitions between bands are smeared by 0.1 eV, and their lifetimes, which would smooth peaks and dips, are left out.", "A reflectance is a flat surface's at normal incidence, and the colour is that of its mirror reflection in daylight. They and ε are means over polarisations. The film is free-standing and has that mean ε, and the sunlight is AM1.5G. The sphere is far smaller than the wavelength, and a value for a range is a mean over photon energy. The dip is the lowest clear local minimum from 390 to 750 nm, and its place is only rough.", "These are the figures of the magnetic order that is given, and can change much with that order. The plasma energy and colour can be far off if the moments are false. Its magnetic order, with its orbitals, has less symmetry than the structure, and so adds to any difference between polarisations. Domains, or warmth, would average that part out.", "The lowest plasmon is taken as the first energy at which ε₁ rises through zero with an ε₂ under 2, or under 5 if that zero is sharp. The strongest peak of energy loss can lie far higher. Over 8 eV ε₁ often grazes zero, so the plasmon can be many eV wide, and another zero could have counted. Its energy hasn't been tested against measurement.", "The remaining notes are on the crystal's structure and ground state.", "r²SCAN puts the magnetic metals Cr, Fe and Co too low in energy beside many of their compounds, so one that has been made can seem unstable, most of all where that element is among its competing phases.", "r²SCAN can give a metal moments that are too large, or that the real one lacks, and can choose the wrong order.", "r²SCAN's large moments on Mn made several metals' volumes over 5% too large in our tests."], "caution": "The crystal's structure or ground state is in some doubt; see the notes after the results.", "values": {"unscreened_plasma_energy_of_free_electrons_eV": 3.67, "least_unscreened_plasma_energy_over_polarisations_eV": 3.46, "polarisation_of_plasmon_and_onset": "none, as they are those of the mean ε", "lowest_plasmon_eV": 11.74, "interband_onset_eV": null, "reflectance_percent": {"450 nm": 52, "550 nm": 52, "633 nm": 52, "650 nm": 53}, "permittivity_at_633_nm": {"ε1": 3.9, "ε2": 21}, "dip_in_reflectance": {"wavelength_nm": 480, "reflectance_percent": 51}, "interband_ε2": {"0.5 eV": 31, "0.75 eV": 30, "1 eV": 26, "1.25 eV": 26, "1.5 eV": 27, "2 eV": 21, "3 eV": 22, "5 eV": 7.3}, "colour_CIELAB": {"L*": 77, "a*": 0, "b*": -1, "C*": 1}, "sunlight_absorbed_by_an_opaque_piece_percent": 45, "daylight_through_a_10_nm_film_percent": 21, "width_of_hyperbolic_range_eV": 0.0, "absorption_of_a_small_sphere_in_water_um2_per_um3": {"400 to 700 nm": 11, "700 to 1350 nm": 4.5}, "mean_interband_ε2_from_800_to_2500_nm": 27}, "structure": {"cell": {"a": 3.744, "c": 8.001}, "sites": [["Mn", "1a", 0, 0, 0], ["Mn", "1b", 0, 0, 0.5], ["Mn", "4i", 0, 0.5, 0.2486], ["Fe", "1c", 0.5, 0.5, 0], ["Pt", "1d", 0.5, 0.5, 0.5]], "relaxed_in": "r²SCAN", "starting_structure": "a calculated one from the Alexandria database"}, "ground_state": {"method": "r²SCAN", "program": "dft", "energy_above_hull_meV_per_atom": 45, "magnetic_order": "ferrimagnetic", "kind_of_order_is_decided_in_this_method": false}, "notes_on_the_results": {"notes": ["The free electrons' plasma energy is 3.67 eV (3.8 across c and 3.5 along c). The mean ε₁ first rises through zero at 0.69 eV, but with an ε₂ of 34 that is too damped to count as a plasmon. The lowest zero that is sharp, or has little loss, is the plasmon at 11.74 eV.", "The mean ε₂ of the transitions between bands is already over 1 at 0.3 eV, the lowest energy that is looked at, so no onset is given. A clear window, in which it stays under 1 just above the plasmon, is looked for only where the plasmon lies under 5 eV.", "At 633 nm, depending on the polarisation, it reflects 54% across c and 47% along c, a contrast of 7 points.", "The absorption of a small sphere of it in water has no strong, clear peak between 0.5 and 5 eV, but rises to 73 μm² per μm³ by 5 eV. The sphere's plasmon needs ε₁ near −3.5 and a small ε₂.", "From 2.84 eV to 3.06 eV, ε₁ is negative for one polarisation and positive for another, and that is the widest of several such stretches. But to count as hyperbolic it has to be larger in size than ε₂ in both, and no such range is 0.05 eV wide. Within that stretch it comes nearest at 3.03 eV, where ε is −1.5 + 21i across c and 1.8 + 26i along c.", "The remaining notes are on the crystal's structure and ground state.", "The magnetic order is undecided, since the lowest states are too close to rank with confidence.", "A non-collinear magnetic order, of which none was calculated, is likely to be lower."]}, "run_times": {"this_property": ["r²SCAN single point with independent-particle optics (8 atoms, 800 k-points, 400-point k-mesh for the optics, 144 bands, k·p interpolation between the k-points, spin-polarised): 3.3 min on 4 vCPUs (AMD EPYC)."]}}